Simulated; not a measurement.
{"material": "amorphous Si₆₇La₂₈Al₅ oxynitride with 19% N", "nominal_atomic_percent": {"Al": 1.87, "La": 10.46, "N": 11.9, "O": 50.73, "Si": 25.04}, "how_its_cells_were_made": "The learned potential PET-MAD-S 1.6 cooled 6 melts of about 99 atoms (starting temperature 3800 to 4100 K) at 84 to 90 K/ps, with its pressure corrected to DFT's, to 45% of their starting temperature, and then to 300 K in a few ps. VASP, in r²SCAN+rVV10 without spin, then relaxed each glass's atoms and volume at 0 K. Springs kept the hot anions from pairing. So fast a quench leaves more disorder than a real glass has, and the composition may really crystallise or unmix.", "cell": "Number 2 of 6. One cell's values scatter about the glass's.", "atoms_in_the_cell": {"Al": 2, "La": 10, "N": 12, "O": 50, "Si": 25}, "structure": {"method": "A learned potential's quench, last relaxed in r²SCAN+rVV10 by our DFT code.", "cubic_cell_side_angstrom": 11.049, "positions_angstrom": {"Al": [[2.39, 6.99, 9.92], [6.1, 3.57, 7.01]], "La": [[7.8, 3.36, 2.09], [3.47, 4.05, 5.83], [5.56, 5.73, 9.36], [11.01, 9.8, 8.13], [3.86, 10.21, 9.27], [0.2, 6.52, 5.72], [9.87, 0.96, 5.25], [3.45, 9.4, 5.16], [6.74, 6.66, 5.07], [9.09, 10.46, 1.49]], "N": [[4.65, 3.97, 8.11], [6.05, 10.02, 8.23], [6.34, 10.91, 5.35], [7.84, 8.8, 6.53], [2.11, 4.54, 1.52], [6.42, 1.72, 0.9], [7.77, 8.02, 9.36], [9.63, 1.82, 1.08], [6.11, 10.44, 2.39], [8.4, 9.84, 3.9], [8.37, 0.38, 7.36], [11.02, 3.88, 10.69]], "O": [[8.35, 8.39, 0.94], [1.78, 4.52, 4.34], [0.74, 0.85, 6.62], [3.87, 9.48, 1.16], [9.65, 4.78, 5.93], [4.46, 1.68, 9.74], [10.87, 0.76, 3.11], [5.7, 7.76, 1.85], [1.96, 8.65, 10.25], [9.53, 1.84, 9.4], [0.96, 6.13, 9.65], [3.63, 7.24, 8.67], [5.9, 9.41, 10.8], [0.35, 6.1, 2.91], [5.55, 2.24, 6.06], [1.93, 8.36, 7.04], [1.29, 2.11, 1.11], [3.93, 0.95, 1.51], [6.89, 1.9, 9.24], [5.7, 4.81, 5.78], [5.77, 8.61, 4.31], [10.93, 3.45, 2.83], [7.84, 2.07, 4.42], [10.34, 9.7, 5.78], [9.91, 4.91, 8.52], [10.63, 9.73, 10.65], [2.78, 10.56, 3.38], [7.85, 6.2, 7.41], [10.03, 7.67, 7.74], [3.34, 11.01, 6.92], [4.87, 5.33, 1.89], [5.49, 1.77, 3.49], [3.57, 6.23, 10.95], [1.78, 0.16, 8.9], [9.62, 6.37, 10.67], [2.25, 5.73, 6.9], [8.07, 10.74, 9.99], [7.74, 3.68, 7.52], [1.46, 8.04, 4.25], [9.23, 7.36, 4.84], [4.25, 7.31, 6.12], [8.37, 3.77, 10.99], [0.68, 8.37, 1.61], [1.69, 10.65, 0.87], [5.59, 3.89, 10.63], [2.64, 3.49, 10.12], [2.82, 6.95, 2.33], [2.66, 2.39, 7.73], [7.01, 6.26, 0.26], [7.21, 5.68, 2.85]], "Si": [[3.02, 7.14, 7.14], [6.7, 9.89, 3.98], [9.64, 2.81, 10.74], [0.96, 9.32, 0.3], [1.05, 4.61, 2.92], [6.37, 1.52, 4.88], [11.0, 1.96, 2.05], [5.91, 2.33, 10.47], [5.47, 9.25, 1.34], [8.85, 4.8, 7.3], [8.42, 7.72, 7.77], [6.98, 9.56, 9.56], [2.1, 0.87, 7.46], [8.31, 7.28, 10.87], [5.47, 1.0, 2.05], [10.64, 5.35, 9.89], [2.99, 10.72, 1.83], [6.23, 6.26, 1.73], [8.21, 1.02, 8.91], [3.65, 2.93, 8.97], [7.07, 10.37, 6.89], [9.04, 8.92, 5.18], [3.35, 5.71, 1.42], [1.54, 3.49, 0.26], [1.32, 7.44, 2.79]]}}, "density": {"method": "The volume that VASP's r²SCAN+rVV10 gave after the learned potential's quench.", "known_error": "It was 4% from the measured density (root mean square) in 45 oxide glasses and dense films.", "g_per_cm3": 3.83}, "thermal_conductivity": {"method": "Calculated by the harmonic theory of Allen and Feldman, in r²SCAN+rVV10 without spin, by our plane-wave PAW DFT code. That relaxed the cell's atoms again at its volume, to 0.003 eV/Å, and found its force constants by perturbation theory, at 500 eV and Γ. They were interpolated to 4×4×4 wavevectors, with the long-ranged forces of the Born charges. A mode's diffusivity sums its couplings to the others by the heat flux, and we gave that sum's delta function a Gaussian's standard deviation of 1.4 meV, which is four spacings of the lower half of the modes. The modes have Bose–Einstein statistics, and the structure is frozen at every temperature. Anharmonicity, the long free paths of sound waves, any electrons' heat and a film's interfaces are left out.", "known_error": "It usually reads low, and it failed its check on films. For about 55 bulk oxide glasses at room temperature, it gave a median 0.8 of the measured value, and 0.65 to 1.1 for eight in ten. About a quarter of those were measured as diffusivities, which we multiplied by our own heat capacities. For 19 oxide and nitride films the median was 0.8 too, but that range was 0.5 to 1.6, and it predicted the changes between one laboratory's films no better than assuming none. In–Zn and In–Ga–Zn oxides read 0.45 to 0.75, and no oxide of Hf or Zr could be checked. Other temperatures are nearly unchecked, and the cold values can be much lower still, as Si₃N₄'s was at 100 K.", "cautions": ["Some of these results are doubtful; see the notes after them."], "at_300_k_w_per_m_k": 0.687, "along_x_y_and_z_at_300_k_w_per_m_k": [0.691, 0.673, 0.697], "by_temperature_w_per_m_k": {"100 K": 0.342, "150 K": 0.473, "200 K": 0.567, "250 K": 0.635, "300 K": 0.687, "400 K": 0.758, "500 K": 0.801, "600 K": 0.83}, "notes_on_the_results": {"cautions": ["In this cell, some interpolated modes away from Γ are imaginary, and are left out."]}}, "dielectric_response": {"method": "Perturbation theory in r²SCAN+rVV10 by our DFT code, on a shifted 2×2×2 mesh, with the ions' part from the harmonic modes at Γ. One soft mode can dominate that part in a cell.", "known_error": "These weren't themselves checked against measurements. In 356 oxide cells both constants were a median 2% above those of a method in VASP, whose static constant erred by about 25% against measured oxides. That one was 1.6 to 1.8 times too high for five of nine films with much La or Zr, and only 0.4 to 0.6 of the four highest measured constants, those of Nb₂O₅, SrTa₂O₆, LaLuO₃ and a bismuth borate.", "electronic_dielectric_constant": 3.14, "static_dielectric_constant": 12.9, "mean_born_charges_e": {"Al": 2.66, "La": 3.96, "N": -2.3, "O": -1.94, "Si": 3.18}}, "run_times": ["r²SCAN+rVV10 relaxation, perturbation theory with a field and Allen–Feldman sums in our DFT code (99 atoms): 438 s on 16 vCPUs (AMD EPYC)."]}